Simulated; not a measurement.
{"formula": "DyAgTe2", "space_group": "P-42_1m", "property": "dielectric response", "method": {"name": "r²SCAN perturbation theory for the field, and r²SCAN+rVV10 finite displacements for the vibrations, at 0 K", "program": "our DFT code", "known_error": "In our tests against measurements, in r²SCAN, electronic permittivities over 5, in transition metals' compounds, were typically 16% too high (12 crystals), and static ones under 20 in those compounds were 13% off (10, mostly measured at room temperature), but no tested crystal had 4f in the core without being an oxide."}, "notes": ["In our tests on crystals that have gaps under 1.5 eV and no Pb or Bi, the electronic permittivity was up to 40% off.", "The indices and the reflectance, at normal incidence, hold well below the gap and above the vibrations, and the polarisability is by Clausius and Mossotti's relation. A single permittivity is a mean over directions, and the single index and the reflectance follow from the mean electronic permittivity. The principal indices are listed lowest first, and the birefringence is their spread.", "Tensors have x along a and y in the plane of a and b, and a Born tensor is that of the atom at its site's listed position, with a row for each direction of the field.", "The listed frequencies are harmonic, at Γ and transverse, with each degenerate set given once. Stability away from Γ wasn't calculated.", "The static permittivity is for a cell that keeps its shape, so it leaves out any part from a piezoelectric strain.", "The values leave out spin–orbit coupling.", "The remaining notes are on the crystal's structure and ground state.", "Dy is calculated as trivalent, with its 4f electrons held in the core, so their moment and levels are left out. Its PAW file is pslibrary's, regenerated with an added f projector that was set by agreement with VASP.", "r²SCAN+rVV10 puts Cu's and Ag's filled d levels too high, so such a compound's gap is typically 0.6 to 1.1 eV too narrow, and can close.", "The ground state's values with spin–orbit coupling are our DFT code's without it, plus the changes that VASP finds in r²SCAN, since our DFT code can't add it with our PAW files that hold 4f electrons in the core."], "caution": "Some of these results are doubtful; see the notes after them.", "values": {"static_permittivity": 17.7, "electronic_permittivity": 9.95, "ionic_permittivity": 7.79, "refractive_index": 3.15, "principal_refractive_indices": [3.064, 3.198, 3.198], "birefringence": 0.134, "reflectance_below_the_gap": 0.269, "electronic_polarisability_Å3_per_formula_unit": 20.8, "static_permittivity_tensor": [[18.2, 0, 0], [0, 18.2, 0], [0, 0, 16.8]], "electronic_permittivity_tensor": [[10.2, 0, 0], [0, 10.2, 0], [0, 0, 9.39]], "born_charges_e": [{"site": "Ag", "mean": 1.0, "tensor": [[1.12, 0.1, 0], [-0.1, 1.12, 0], [0, 0, 0.76]]}, {"site": "Dy", "mean": 4.38, "tensor": [[4.29, -0.32, 0], [-0.32, 4.29, 0], [0, 0, 4.57]]}, {"site": "Te", "mean": -2.69, "tensor": [[-2.7, -0.96, -0.09], [-0.96, -2.7, -0.09], [0.03, 0.03, -2.67]]}], "infrared_active_frequencies_cm-1": [40, 68, 75, 103, 111, 117, 128, 145, 154], "permittivity_that_each_adds": [0.88, 0.04, 0.02, 0.1, 2.34, 2.41, 0.07, 1.88, 0.06], "other_optical_frequencies_cm-1": [40, 55, 82, 111, 130, 134], "highest_polar_longitudinal_frequency_cm-1": 171}, "structure": {"cell": {"a": 7.088, "c": 4.623}, "sites": [["Ag", "2a", 0, 0, 0], ["Dy", "2c", 0, 0.5, 0.1953], ["Te", "4e", 0.203, 0.703, 0.7096]], "relaxed_in": "r²SCAN+rVV10", "starting_structure": "a calculated one from the Materials Project"}, "ground_state": {"method": "r²SCAN+rVV10", "program": "our DFT code", "energy_above_hull_meV_per_atom": 0, "magnetic_order_without_4f_moments": "none"}, "notes_on_the_results": {"notes": ["The least direct gap is only 1.09 eV in r²SCAN+rVV10, whose gaps are usually too narrow, so the electronic permittivity and the figures that grow with it may be too large. In our tests r²SCAN's ε∞ was 7% above measurement in GaAs, but 29% in Cu₂O, whose band edge has d states.", "Of the 7.79 that the ions add to the mean permittivity, 2.41 comes from the vibration at 117 cm⁻¹ (kinetic energy 49% Te and 48% Dy), 2.34 from that at 111 cm⁻¹ (54% Te and 36% Ag) and 1.88 from that at 145 cm⁻¹ (66% Te and 32% Dy). The lowest vibration that adds 0.1 or more is at 40 cm⁻¹ (42% Ag, 29% Dy and 28% Te), and adds 0.88. The polar vibrations' mean frequency, weighted by what each adds and taken over inverse squares, is 86 cm⁻¹.", "The lowest optical vibration's kinetic energy is 42% Ag, 29% Dy and 28% Te, and the highest one's 98% Te.", "The remaining notes are on the crystal's structure and ground state.", "Learned potentials relaxed some other structures of this formula and put them higher, and DFT didn't calculate them, so one may still be lower."]}, "run_times": {"this_property": ["Our DFT code, r²SCAN+rVV10 finite-difference Γ-point phonons with their ground state (8 atoms, 90 k-points): 91 s on 16 vCPUs (AMD EPYC).", "Our DFT code, r²SCAN DFPT permittivity and Born charges with their ground state (8 atoms, 90 k-points, 1,400-point k-mesh for the field's response in a reduced basis): 2.6 min on 16 vCPUs (AMD EPYC).", "Together these used 66 vCPU-minutes."]}}